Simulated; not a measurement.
{"formula": "Ni2In", "space_group": "P6_3/mmc", "property": "shifts of the vibrations at Γ with pressure", "method": {"name": "harmonic modes at Γ, from force constants by perturbation theory in r²SCAN, in cells with 2% less and more volume, with the shape and atoms relaxed", "program": "The DFT code, with our own scripts for the modes and their slopes", "known_error": "In our only test on a metal, Sb, the slope was nearly twice the measured one, while in 14 insulators without moments, half of 62 measured slopes, all under 10 cm⁻¹ per GPa, were met within 0.4."}, "notes": ["A Grüneisen parameter is −d ln ν/d ln V, and a slope is that times the frequency over the bulk modulus, both at zero pressure and 0 K.", "A line whose frequency is imaginary or zero is given no shift.", "In our tests, two codes' Grüneisen parameters differed by up to 0.15 for lines above 170 cm⁻¹, and mostly by up to 0.4 for those from 90 to 150, and none under 90 was compared. For a line near 90 cm⁻¹ that pressure softens fast, they were −5.9 and −4.4.", "A negative frequency is an imaginary one.", "The k-points can move a metal's low modes far: in our tests a denser mesh raised one by half in one metal, and made a large imaginary one real in another.", "The remaining notes are on the crystal's structure and ground state.", "A real form can lie above another if it is made at high pressure or temperature. DFT can also misrank two forms, as r²SCAN puts rutile above anatase, and hcp Co above bcc."], "caution": "Some of these results are doubtful; see the notes after them.", "values": {"highest_mode_slope_cm-1_per_GPa": null, "highest_mode_gruneisen_parameter": null, "least_gruneisen_parameter_of_modes_from_50_cm-1": null, "modes": [{"frequency_cm-1": -72, "symmetry": "B1g", "allowed_in": "neither Raman nor infrared", "gruneisen_parameter": null, "slope_cm-1_per_GPa": null, "kinetic_energy_and_motion": "In 55%, Ni 45%"}, {"frequency_cm-1": 63, "symmetry": "E2g", "allowed_in": "Raman", "gruneisen_parameter": null, "slope_cm-1_per_GPa": null, "kinetic_energy_and_motion": "In 57%, Ni 43%"}, {"frequency_cm-1": 126, "symmetry": "A2u", "allowed_in": "infrared", "gruneisen_parameter": null, "slope_cm-1_per_GPa": null, "kinetic_energy_and_motion": "Ni 79%, In 21%"}, {"frequency_cm-1": 146, "symmetry": "E2u", "allowed_in": "neither Raman nor infrared", "gruneisen_parameter": null, "slope_cm-1_per_GPa": null, "kinetic_energy_and_motion": "Ni 100%"}, {"frequency_cm-1": 149, "symmetry": "E1u", "allowed_in": "infrared", "gruneisen_parameter": null, "slope_cm-1_per_GPa": null, "kinetic_energy_and_motion": "Ni 89%"}, {"frequency_cm-1": 195, "symmetry": "B2u", "allowed_in": "neither Raman nor infrared", "gruneisen_parameter": null, "slope_cm-1_per_GPa": null, "kinetic_energy_and_motion": "Ni 100%"}, {"frequency_cm-1": 202, "symmetry": "A2u", "allowed_in": "infrared", "gruneisen_parameter": null, "slope_cm-1_per_GPa": null, "kinetic_energy_and_motion": "Ni 71%, In 29%"}, {"frequency_cm-1": 230, "symmetry": "B1g", "allowed_in": "neither Raman nor infrared", "gruneisen_parameter": null, "slope_cm-1_per_GPa": null, "kinetic_energy_and_motion": "Ni 55%, In 45%"}, {"frequency_cm-1": 250, "symmetry": "E1u", "allowed_in": "infrared", "gruneisen_parameter": null, "slope_cm-1_per_GPa": null, "kinetic_energy_and_motion": "Ni 61%, In 39%"}, {"frequency_cm-1": 252, "symmetry": "E2g", "allowed_in": "Raman", "gruneisen_parameter": null, "slope_cm-1_per_GPa": null, "kinetic_energy_and_motion": "Ni 57%, In 43%"}], "bulk_modulus_GPa": 155, "percent_change_of_axes_for_1_percent_of_volume": {"a": 0.31, "c": 0.37}}, "structure": {"cell": {"a": 4.263, "c": 5.187}, "sites": [["Ni", "2a", 0, 0, 0], ["Ni", "2c", "1/3", "2/3", 0.25], ["In", "2d", "1/3", "2/3", 0.75]], "relaxed_in": "r²SCAN", "starting_structure": "a measured one from the Crystallography Open Database"}, "ground_state": {"method": "r²SCAN", "program": "dft", "energy_above_hull_meV_per_atom": 138, "magnetic_order": "none"}, "notes_on_the_results": {"notes": ["If it's really a metal, free electrons largely hide the infrared lines.", "An imaginary frequency means that in r²SCAN the crystal would distort along that vibration. Moving the atoms along the vibration at 72i cm⁻¹ would lower the space group to P-3m1.", "No shift counts as a value, since the structure is unstable as calculated.", "Its harmonic spectrum, by frozen waves, has a mode of 72i cm⁻¹ at Γ, so the crystal may distort at 0 K, and all of this is for the undistorted structure.", "The remaining notes are on the crystal's structure and ground state.", "Another structure of this formula, one from OQMD in space group Cm, lies 65 meV per atom below the crystal."]}, "run_times": {"this_property": ["r²SCAN relaxation in a fixed cell, 5 runs (6 atoms, 1,440 k-points, 1 step): 5 to 7 s each on 16 vCPUs (AMD EPYC), summing to 29 s.", "r²SCAN DFPT Γ-point phonons with their ground state, 3 runs (6 atoms, 1,440 k-points): 3.6 to 4.9 min each on 16 vCPUs (AMD EPYC), summing to 13 min.", "Together these used 3.6 vCPU-hours."]}}